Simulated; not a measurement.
{"formula": "La8CoCu2", "space_group": "C2/m", "property": "magnetic moments under pressure", "method": {"name": "r²SCAN, from cells of slightly less and more volume with the shape and atoms relaxed, at 0 K", "program": "dft", "known_error": "In our tests of r²SCAN on three strongly magnetic metals, the net moment's fall with pressure was within 12% of the measured one in two of them, but three times too small in YFe₂, and in 29 crystals whose d ln m/d ln V was 1 or more, another meta-GGA found no magnetic order in half, and typically differed by a factor of two in the rest."}, "notes": ["The remaining notes are on the crystal's structure and ground state.", "r²SCAN puts the magnetic metals Cr, Fe and Co too low in energy beside many of their compounds, so one that has been made can seem unstable, most of all where that element is among its competing phases.", "r²SCAN can give a metal moments that are too large, or that the real one lacks, and can choose the wrong order."], "values": {"log_moment_slope_with_log_volume": 2.49, "hydrostatic_bulk_modulus_GPa": 33.3}, "structure": {"cell": {"a": 18.692, "b": 5.212, "c": 6.971, "beta": 107.68}, "sites": [["La", "4i", 0.0885, 0, 0.4594], ["La", "4i", 0.1709, 0, 0.9968], ["La", "4i", 0.3028, 0, 0.6575], ["La", "4i", 0.4727, 0, 0.1987], ["Co", "2a", 0, 0, 0], ["Cu", "4i", 0.3244, 0, 0.2622]], "relaxed_in": "r²SCAN", "starting_structure": "a guess, made by putting other elements into a known structure and scaling its cell"}, "ground_state": {"method": "r²SCAN", "program": "dft", "energy_above_hull_meV_per_atom": 45, "magnetic_order": "antiferromagnetic"}, "notes_on_the_results": {"notes": ["With 2% less and more volume (steps of 0.02 in ln V), and the shape and atoms relaxed, in the same magnetic order, the pressure changes by +0.67 and −0.66 GPa, which is a bulk modulus of 33.3 GPa. Each 1% of volume changes a by 0.29%, b by 0.37% and c by 0.24%, and the angles too.", "The integral of the spin density's size, which is 0.29 μB per atom, changes by −5.03% when squeezed and by +4.93% when stretched, so d ln m/d ln V is 2.49."]}, "run_times": {"this_property": ["r²SCAN relaxation in a fixed cell, 9 runs (22 atoms, 140 k-points, spin-polarised): from 2.8 min (3 steps) to 12 min (4 steps) on 16 vCPUs, summing to 62 min."]}}